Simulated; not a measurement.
{"formula": "Cs3TlAu6S5", "space_group": "P31m", "property": "Mössbauer parameters", "of": {"nucleus": "197Au"}, "method": {"name": "r²SCAN+rVV10", "program": "dft", "known_error": "Those of linear gold(I) were 11 to 38% too small, and those of square-planar gold(III) up to 1.9 mm/s off, most of all where the measured one is near zero."}, "notes": ["Spin–orbit coupling is left out, which can move the gradients at and beside Tl and Au. In our tests it moved some heavy elements' by next to nothing, and Bi's in Bi₂Se₃ by over half.", "The line was fitted to shifts from −1.47 to +2.45 mm/s, so one outside that range may be further off.", "The remaining notes are on the crystal's structure and ground state.", "The gap in r²SCAN+rVV10 is typically 20 to 30% too narrow, by our tests."], "values": {"sites": {"Au": {"isomer_shift_mm_per_s": null, "quadrupole_splitting_mm_per_s": -5.69, "Vzz_1e21_V_per_m2": -53.6, "asymmetry": 0.08, "Vzz_axis": "towards a neighbouring S"}}}, "structure": {"cell": {"a": 10.064, "c": 5.349}, "sites": [["Cs", "3c", 0.3855, 0, 0], ["Tl", "1a", 0, 0, 0.4148], ["Au", "6d", 0.1702, 0.7191, 0.5159], ["S", "2b", "1/3", "2/3", 0.2861], ["S", "3c", 0.7597, 0, 0.7493]], "relaxed_in": "r²SCAN+rVV10", "starting_structure": "a calculated one, made by putting other elements into a structure from the Materials Project or the Crystallography Open Database and relaxing it with the learned potential PET-OMat"}, "ground_state": {"method": "r²SCAN+rVV10", "program": "dft", "energy_above_hull_meV_per_atom": 19, "magnetic_order": "none"}, "notes_on_the_results": {"notes": ["The parameters are for atoms at rest. Velocities are for the γ ray of 77.3 keV. The splitting has the sign of eQVzz, for the ground level's tabulated quadrupole moment Q of +547 mb (Stone, IAEA, INDC(NDS)-0833, 2021).", "At Au the isomer shift comes out as +2.98 mm/s.", "By Löwdin's projections in the DFT code, Au's d orbitals hold 9.65 electrons, and dxy + dx²−y² − (dxz + dyz)/2 − dz² is +0.24, with z along the axis of Vzz. These counts move charge from anions to cations, so they compare only between sites with like neighbours, and to about 0.03 electron. A positive imbalance makes Vzz more positive, but uneven p orbitals, which aren't counted, often outweigh it.", "The isomer shift is against a source in Pt, from the density at the nucleus by a straight line that is fitted to the measured shifts of 12 sites. It misses those by nearly a fifth of their range, so the shift isn't given as a value."]}, "run_times": {"this_property": ["r²SCAN+rVV10 single point with electric field gradients (15 atoms, 112 k-points): 57 s on 4 vCPUs (Intel Xeon).", "r²SCAN+rVV10 single point (15 atoms, 112 k-points): 36 s on 4 vCPUs (AMD EPYC).", "Together these used 6.2 vCPU-minutes."]}}